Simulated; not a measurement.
{"formula": "ZnCr2O4", "space_group": "Fd-3m", "property": "surface energy and band edges", "of": {"face": "(1 1 0)", "termination": "half a plane of O, with half a plane of Cr at 0.13 Å, half a plane of O at 0.25 Å and ZnCrO2 at 1.60 Å beneath it as cut"}, "method": {"name": "r²SCAN+U (U = 1 eV on Cr) on a slab, with HSE06 for the band edges that are marked so", "program": "dft", "known_error": "Magnets with a gap are untested, and on ten faces of other crystals ionisation energies were on average 0.8 eV too low in r²SCAN and 0.4 eV off in HSE06, and up to 1.7 and 1.1 too low. No slab in those tests had a U."}, "notes": ["The slab was started in the crystal's magnetic order, and no other was tried at the face.", "The band edges are the crystal's own, and leave out the face's states in the gap.", "The moments are sizes, for each element's outermost atoms, however deep those lie. Each is within a sphere whose radius is about 0.4 of its atom's shortest bond, so a change in that bond at the face changes the value by that alone.", "The cut isn't flat, but goes round some atoms.", "The cut breaks 16.3 Cr–O (1.99 to 2.00 Å) and 4.1 Zn–O (1.96 Å) bonds per nm², for the two new faces together.", "With a U, the d or f electrons at a face may have several states, and no other was sought.", "The slab is bare and stoichiometric. A learned potential (PET-OMat) chose its cut and starting positions, from which r²SCAN+U relaxed it, with its middle held. A reconstruction may have been missed.", "The remaining notes are on the crystal's structure and ground state.", "In our tests on oxides, the gap in r²SCAN with a U missed measured ones by 0.5 eV on average, and was about as often too wide as too narrow.", "r²SCAN+U can choose the wrong magnetic order, or give one to a crystal that really has none."], "caution": "The crystal's structure or ground state is in some doubt; see the notes after the results.", "values": {"surface_energy_J_per_m2": 2.24, "ionisation_energy_eV": 6.12, "electron_affinity_eV": 3.03, "ionisation_energy_hse06_eV": 7.0, "electron_affinity_hse06_eV": 2.42, "gap_at_face_eV": 1.75, "filled_surface_states_above_valence_top_eV": 0.54, "empty_surface_states_below_conduction_bottom_eV": 0.8, "tensile_surface_stress_averaged_over_directions_N_per_m": -0.7, "outer_atoms_move_out_from_slab_middle_A": {"O": -0.01}, "moment_within_spheres_of_topmost_atoms_μB": {"Cr": 2.14}, "their_moment_within_spheres_in_the_crystal_μB": {"Cr": 2.43}}, "structure": {"origin_choice": 2, "cell": {"a": 8.33}, "sites": [["Zn", "8a", 0.125, 0.125, 0.125], ["Cr", "16d", 0.5, 0.5, 0.5], ["O", "32e", 0.2612, 0.2612, 0.2612]], "relaxed_in": "r²SCAN+U (U = 1 eV on Cr)", "starting_structure": "a measured one from the Crystallography Open Database", "slab": {"atoms": 84, "thickness_A": 17.6, "surface_cell": {"a": 5.88, "b": 8.35, "gamma": 90.0}}}, "ground_state": {"method": "r²SCAN+U", "program": "dft", "energy_above_hull_meV_per_atom": 0, "magnetic_order": "antiferromagnetic"}, "notes_on_the_results": {"notes": ["The remaining notes are on the crystal's structure and ground state.", "In its magnetic order, a distortion strains the crystal by up to 0.3%, which is averaged out in the structure that is given."]}, "run_times": {"this_property": ["The learned potential PET-OMat, first guess at the structure, which DFT may not use (28 atoms): 11 s on 4 vCPUs (AMD EPYC).", "The learned potential PET-OMat, screening and relaxations of candidate slabs, 5 runs: from 77 s (at most 96 atoms, 1 face) to 5.1 min (at most 200 atoms, 4 faces) on 16 vCPUs (AMD EPYC), summing to 14 min.", "r²SCAN+U single point, 19 runs (spin-polarised): from 18 s (28 atoms, 105 k-points) to 20 min (84 atoms, 100 k-points, cell with vacuum) on 16 vCPUs (AMD EPYC), summing to 91 min.", "r²SCAN+U single point, 4 runs (28 atoms, spin-polarised): from 24 s (48 k-points) to 43 s (40 k-points) on 4 vCPUs (AMD EPYC), summing to 2.2 min.", "r²SCAN+U single point, 5 runs (spin-polarised, cell with vacuum): from 15 min (140 atoms, 60 k-points) to 44 min (196 atoms, 30 k-points) on 32 vCPUs, summing to 1.8 h.", "r²SCAN+U relaxation in a fixed cell, 6 runs (spin-polarised, cell with vacuum): from 44 s (56 atoms, 6 k-points, 5 steps) to 20 min (196 atoms, 6 k-points, 7 steps) on 16 vCPUs (AMD EPYC), summing to 41 min.", "r²SCAN+U relaxation in a fixed cell (140 atoms, 28 k-points, spin-polarised, cell with vacuum, 6 steps): 15 min on 32 vCPUs (AMD EPYC).", "r²SCAN+U single point with band energies (140 atoms, 60 k-points, bands at 22 k-points, spin-polarised, cell with vacuum): 20 min on 32 vCPUs (AMD EPYC).", "r²SCAN+U single point with band energies (28 atoms, 32 k-points, bands at 1 k-point, spin-polarised): 19 s on 4 vCPUs (AMD EPYC).", "r²SCAN+U single point with band energies, 2 runs (spin-polarised, cell with vacuum): 3.1 min (84 atoms, 12 k-points, bands at 22 k-points) and 22 min (196 atoms, 9 k-points, bands at 14 k-points) on 16 vCPUs (AMD EPYC).", "HSE06 single point, 3 runs (spin-polarised): from 37 s (28 atoms, 32 k-points) to 21 min (140 atoms, 4 k-points, cell with vacuum) on 16 vCPUs (AMD EPYC), summing to 26 min.", "HSE06 single point (84 atoms, 8 k-points, spin-polarised, cell with vacuum): 9.8 min on 32 vCPUs (AMD EPYC).", "Together these used 136 vCPU-hours.", "These runs were for 8 cuts of its faces together."]}}